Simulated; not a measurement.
{"formula": "Pu2C2I", "space_group": "C2/c", "property": "relaxed structure and formation energy", "method": {"name": "r²SCAN", "program": "dft", "known_error": "On compounds of Pa to Cm in our tests, with or without rVV10, it missed over 50 measured formation enthalpies by 0.07 to 0.08 eV per atom and 147 volumes by 2.2% on average."}, "notes": ["A learned potential took the relaxation's first steps, and DFT finished it. No distortion of lower symmetry was looked for, except any that an order of spins or orbitals brings, so the crystal may be unstable against one.", "The values with spin–orbit coupling rest on a further run, with no atom moved and the spins started along c. All the others leave it out. With Pa to Cm we haven't tested the coupling's effect on the formation energy against measurement, and it can differ much between functionals and between programs.", "The hull is built from a list of measured and predicted phases of these elements, in the same method. Most of those were relaxed by a learned potential and then loosely by DFT, which in a few left the potential's cell as it was.", "In our tests the cohesive energies of Th to Cm missed by up to 1 eV per atom.", "The density takes Pu's mass number as 244.", "Our list of phases has no other structure of this formula, so none was compared.", "A partly filled 5f shell has several states in r²SCAN, and a calculation can end in one that is up to 0.1 eV per atom above the lowest, with another gap and another ranking of the magnetic orders. In our tests, r²SCAN's volumes for metals with moments on plutonium ran from 6% too small to 10% too large.", "The moments on plutonium are the spins alone, without the orbital moment, which opposes the spin and is usually as large or larger. The real moments on plutonium, and their order, may be quite different, and in many such metals they vanish. With five 5f electrons plutonium's real moment is about 1 μB at most, and with six it is zero, so a larger spin here doesn't mean a larger real moment.", "Plutonium has no stable isotope, so this crystal is radioactive.", "r²SCAN can choose the wrong magnetic order, or give one to a crystal that really has none."], "caution": "Some of these results are doubtful; see the notes after them.", "structure": {"cell": {"a": 15.499, "b": 4.187, "c": 6.577, "beta": 99.32}, "sites": [["Pu", "8f", 0.1606, 0.1887, 0.1528], ["C", "8f", 0.2248, 0.3737, 0.5241], ["I", "4e", 0, 0.7135, 0.25]], "relaxed_in": "r²SCAN", "before_relaxation": {"source": "a calculated one from the Alexandria database", "left_out_as_compressed": true, "compared_with": "the relaxed cell, which is over 3% larger"}}, "values": {"formation_energy_eV_per_atom": -0.714, "energy_above_hull_meV_per_atom": 0, "cohesive_energy_eV_per_atom": 5.31, "band_gap_eV": 0.08, "gap_is_direct": false, "least_direct_gap_eV": 0.13, "density_g_per_cm3": 10.08, "volume_Å3_per_atom": 21.06, "magnetic_order": "antiferromagnetic", "kind_of_order_is_decided_in_this_method": true, "net_moment_μB_per_formula_unit": 0.0, "formation_energy_with_spin_orbit_eV_per_atom": -0.689, "band_gap_with_spin_orbit_eV": 0.0, "dimensions_of_bonding": 3, "is_polar": false, "nearest_neighbours_Å": {"C–C": 1.37, "Pu–C": 2.31, "Pu–I": 3.33}, "neighbours": {"Pu": "5 C at 2.31 to 2.74 Å and 3 I (1 at 3.33, 1 at 3.35 and 1 at 3.46 Å)", "C": "1 C at 1.37 Å and 5 Pu at 2.31 to 2.74 Å", "I": "6 Pu (2 at 3.33, 2 at 3.35 and 2 at 3.46 Å)"}, "shortest_distances_of_other_pairs_Å": {"Pu–Pu": 3.54}, "lowest_mixture_of_other_formulas": [{"formula": "Pu2C3", "space_group": "I-43d", "share_of_atoms": 0.467, "formation_energy_eV_per_atom": -0.281, "structure_is_from": "the Materials Project"}, {"formula": "Pu4C2I5", "space_group": "C2/m", "share_of_atoms": 0.44, "formation_energy_eV_per_atom": -1.114, "structure_is_from": "Alexandria"}, {"formula": "Pu4C3", "space_group": "R-3m", "share_of_atoms": 0.093, "formation_energy_eV_per_atom": -0.209, "structure_is_by_analogy": true}], "energy_above_that_mixture_meV_per_atom": -73}, "notes_on_the_results": {"notes": ["One compound that might be among its lowest competing phases, Pu₇C₃I₁₀ (structure by analogy, space group P-1, with 40 atoms in its primitive cell), went uncalculated, so the energy above the hull may be too low.", "Through its 5 C and 3 I, Pu shares faces with 4 Pu, edges with 10 Pu, and corners with 3 Pu.", "The formation energy is relative to distorted δ-Pu (not its usual form, antiferromagnetic in r²SCAN, unlike the real metal), graphite and solid I₂.", "The relaxed crystal is itself among the listed phases, one from OQMD.", "In its magnetic order, a distortion shifts atoms by up to 0.01 Å, which is averaged out in the structure that is given.", "Its gap is called direct or indirect in the zone of the magnetic cell, which is twice as large as the crystal's primitive cell and folds its bands. r²SCAN puts the filled 5f levels of plutonium too high and the empty ones too low, so the real gap may be much wider than r²SCAN's.", "With spin–orbit coupling any gap is at most 0.02 eV."]}, "run_times": {"relaxation_and_ground_state": ["The learned potential PET-OMat, first guess at the structure, which DFT may not use (10 atoms): 14 s on 4 vCPUs (AMD EPYC).", "r²SCAN single point (10 atoms, 60 k-points, spin-polarised): 7.2 min on 4 vCPUs (Intel Xeon).", "r²SCAN single point, 14 runs (spin-polarised): from 56 s (10 atoms, 196 k-points, light settings) to 22 min (20 atoms, 98 k-points, light settings) on 16 vCPUs, summing to 67 min.", "r²SCAN single point (20 atoms, 240 k-points, spin-polarised): 15 min on 32 vCPUs (Intel Xeon).", "r²SCAN relaxation, with its SCF unconverged, 2 runs (10 atoms, spin-polarised): 2.9 min (200 k-points) and 4.4 min (480 k-points) on 16 vCPUs (Intel Xeon).", "r²SCAN relaxation, 3 runs (spin-polarised): from 9.2 min (20 atoms, 96 k-points, 7 steps) to 24 min (10 atoms, 200 k-points, 9 steps) on 16 vCPUs (Intel Xeon), summing to 45 min.", "r²SCAN relaxation (10 atoms, 480 k-points, spin-polarised, 5 steps): 14 min on 32 vCPUs (Intel Xeon).", "r²SCAN single point with band energies, 3 runs (20 atoms, 240 k-points, spin-polarised): from 12 min (bands at 15 k-points) to 24 min (bands at 275 k-points) on 32 vCPUs (Intel Xeon), summing to 47 min.", "r²SCAN single point with band energies (20 atoms, 72 k-points, bands at 15 k-points, spin-polarised): 7.7 min on 16 vCPUs (Intel Xeon).", "r²SCAN+SOC single point with band energies, 2 runs (20 atoms, 72 k-points): 35 min (bands at 15 k-points) and 2.3 h (with a search for the band edges over many further k-points) on 16 vCPUs (Intel Xeon).", "Together these used 121 vCPU-hours."]}}